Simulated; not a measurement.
{"formula": "MgIr2Ga3", "space_group": "Cmmm", "property": "optical response and colour of a metal", "method": {"name": "r²SCAN", "program": "dft", "known_error": "In our tests on 21 metals, its reflectance near 633 nm missed the measured one by 4 percentage points in the median, but by 19 to 28 in copper, TiN and AuAl₂, and in an earlier test by 38 in VN."}, "notes": ["The spectrum is that of independent particles, without local fields or spin–orbit coupling. The free electrons' damping isn't calculated, but taken as 0.1 eV. The transitions between bands are smeared by 0.1 eV, and their lifetimes, which would smooth peaks and dips, are left out.", "A reflectance is a flat surface's at normal incidence, and the colour is that of its mirror reflection in daylight. They and ε are means over polarisations. The film is free-standing and has that mean ε, and the sunlight is AM1.5G. The sphere is far smaller than the wavelength, and a value for a range is a mean over photon energy. The dip is the lowest clear local minimum from 390 to 750 nm, and its place is only rough.", "The lowest plasmon is taken as the first energy at which ε₁ rises through zero with an ε₂ under 2, or under 5 if that zero is sharp. The strongest peak of energy loss can lie far higher. Over 8 eV ε₁ often grazes zero, so the plasmon can be many eV wide, and another zero could have counted. Its energy hasn't been tested against measurement."], "structure": {"cell": {"a": 8.436, "b": 8.927, "c": 2.831}, "sites": [["Mg", "2a", 0, 0, 0], ["Ir", "4j", 0, 0.2647, 0.5], ["Ga", "2b", 0.5, 0, 0], ["Ga", "4e", 0.25, 0.25, 0]], "relaxed_in": "r²SCAN", "starting_structure": "a calculated one from the Alexandria database"}, "values": {"unscreened_plasma_energy_of_free_electrons_eV": 6.09, "least_unscreened_plasma_energy_over_polarisations_eV": 5.52, "polarisation_of_plasmon_and_onset": "along a", "lowest_plasmon_eV": 15.22, "interband_onset_eV": null, "reflectance_percent": {"450 nm": 25, "550 nm": 42, "633 nm": 55, "650 nm": 57}, "permittivity_at_633_nm": {"ε1": -4.6, "ε2": 5.2}, "dip_in_reflectance": {"wavelength_nm": 440, "reflectance_percent": 25}, "interband_ε2": {"0.5 eV": 46, "0.75 eV": 17, "1 eV": 9.0, "1.25 eV": 6.3, "1.5 eV": 5.5, "2 eV": 4.6, "3 eV": 4.8, "5 eV": 12}, "plasmonic_quality_−ε1/ε2_at_633_nm": 0.88, "colour_CIELAB": {"L*": 71, "a*": 5, "b*": 21, "C*": 22}, "sunlight_absorbed_by_an_opaque_piece_percent": 39, "daylight_through_a_10_nm_film_percent": 62, "width_of_hyperbolic_range_eV": 0.0, "absorption_of_a_small_sphere_in_water_um2_per_um3": {"400 to 700 nm": 31, "700 to 1350 nm": 9.0}, "mean_interband_ε2_from_800_to_2500_nm": 14}, "ground_state": {"method": "r²SCAN", "program": "dft", "energy_above_hull_meV_per_atom": 75, "magnetic_order": "none"}, "notes_on_the_results": {"notes": ["The free electrons' plasma energy is 6.09 eV (6.9 along a, 5.5 along b and 5.8 along c). The plasmon is given for light polarised along a, where the crystal conducts best. That polarisation's ε₁ first rises through zero at 2.81 eV, but with an ε₂ of 3.6 that is too damped to count as a plasmon. With such a loss a zero counts only if its width is under a fifth of its energy, and this one's width is 0.98 eV. The lowest zero that is sharp, or has little loss, is the plasmon at 15.22 eV.", "Up to 8 eV, the mean ε₂ of the transitions between bands has a local peak of 12 at 5.0 eV. For light polarised along a, the ε₂ of the transitions between bands is already over 1 at 0.3 eV, the lowest energy that is looked at, so no onset is given. A clear window, in which it stays under 1 just above the plasmon, is looked for only where the plasmon lies under 5 eV.", "At 633 nm, by axis, ε is −9.0 + 5.1i along a, −5.5 + 5.4i along b and 0.74 + 5.3i along c. Depending on the polarisation, it reflects 75% along a, 61% along b and 29% along c, a contrast of 46 points.", "Between 0.5 and 5 eV, a small sphere of it in water absorbs with its most prominent peak at 2.44 eV, where its cross-section for each volume is 40 μm² per μm³ and ε is −3.4 + 3.9i for the polarisation that absorbs most. The sphere's plasmon needs ε₁ near −3.5 and a small ε₂.", "From 5.44 eV to 7.45 eV, ε₁ is negative for one polarisation and positive for another, and that is the widest of several such stretches. But to count as hyperbolic it has to be larger in size than ε₂ in both, and no such range is 0.05 eV wide. Within that stretch it comes nearest at 6.60 eV, where ε is −2.4 + 9.1i along a, 1.5 + 6.7i along b and −4.7 + 9.3i along c.", "The remaining notes are on the crystal's structure and ground state.", "The crystal's relaxation began in space group Cmcm with 12 atoms in the primitive cell, and ended within 0.03 Å of the higher symmetry of space group Cmmm."]}, "run_times": {"this_property": ["r²SCAN single point with independent-particle optics (6 atoms, 576 k-points, 144-point k-mesh for the optics, 85 bands, k·p interpolation between the k-points): 87 s on 4 vCPUs (Intel Xeon)."]}}